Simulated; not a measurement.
{"formula": "AgCuAl2S4", "space_group": "I-42m", "property": "self-trapping of a carrier as a small polaron", "of": {"carrier": "electron"}, "method": {"name": "r²SCAN supercell at one k-point, searched from several distortions in PBEsol, with the carrier's self-interaction avoided by taking its energy from an orbital of the distorted, neutral cell and its forces from a run with a twentieth of it", "program": "VASP 6.6.1, with our DFT code for the permittivities", "known_error": "In 34 cases in oxides and halides, of which only three were free holes, it agreed with measurement on whether a carrier traps itself."}, "notes": ["A starting distortion around a single atom was calculated for Al, Cu and Ag, and for no other element.", "The remaining notes are on the crystal's structure and ground state.", "r²SCAN puts Cu's and Ag's filled d levels too high, so such a compound's gap is typically 0.6 to 1.1 eV too narrow, and can close."], "values": {"trapping_energy_eV": 0.0}, "structure": {"cell": {"a": 5.307, "c": 11.192}, "sites": [["Ag", "2a", 0, 0, 0], ["Cu", "2b", 0, 0, 0.5], ["Al", "4d", 0, 0.5, 0.25], ["S", "8i", 0.2329, 0.2329, 0.3651]], "relaxed_in": "r²SCAN", "starting_structure": "a calculated one from the Alexandria database"}, "ground_state": {"method": "r²SCAN", "program": "our DFT code", "energy_above_hull_meV_per_atom": 39, "magnetic_order": "none"}, "notes_on_the_results": {"notes": ["The supercell has 48 atoms, and its images lie 10.1 Å apart. In that cell, at one mean-value k-point, away from Γ, VASP relaxed four starting distortions with PBEsol, in which none bound the electron, and then the likeliest of them with r²SCAN. In r²SCAN, at that k-point, the undistorted cell's lowest empty orbital is 49% on S, 33% on Al, 10% on Cu and 8% on Ag, counting only what lies within spheres about the atoms, which would miss much of it if it is s-like.", "No self-trapped electron was found. From the likeliest starting structure it spread too far to count as localised in both functionals, even when the forces that it exerts on the atoms were artificially increased. So the trapping energy is given as 0. A large polaron, wider than the cell, isn't ruled out."]}, "run_times": {"this_property": ["Our DFT code, r²SCAN single point (8 atoms, 75 k-points): 5 s on 4 vCPUs (Intel Xeon 6975P-C).", "Our DFT code, r²SCAN DFPT Γ-point phonons, permittivity and Born charges with their ground state (8 atoms, 5×5×5 k-mesh, further k-points of its own for the field's response): 32 s on 16 vCPUs (AMD EPYC)."]}}